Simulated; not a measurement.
{"formula": "BaYCuTe3", "space_group": "Cmcm", "property": "effective masses", "method": {"name": "r²SCAN+rVV10 without spin–orbit coupling or phonons, as the bare bands' conductivity masses, averaged over each edge's carriers at 300 K", "program": "The DFT code and BoltzTraP2 26.3.1", "known_error": "In our tests against HSE06 with spin–orbit coupling, r²SCAN's mean masses were 8% off for the electrons of 12 semiconductors and 13% off for the holes of nine, which were mostly too light."}, "notes": ["A carrier's mass is the harmonic mean over directions.", "The distance to the next band is the least at one k-point, among the states within 0.1 eV of the edge.", "Spin–orbit coupling on its heavy atoms can change the masses markedly.", "Coordinates of k are in the reciprocal axes of the conventional cell.", "The remaining notes are on the crystal's structure and ground state.", "r²SCAN+rVV10 puts Cu's and Ag's filled d levels too high, so such a compound's gap is typically 0.6 to 1.1 eV too narrow, and can close.", "With spin–orbit coupling a gap in r²SCAN+rVV10 is usually too narrow, so it needn't be nearer the real one than the gap without."], "values": {"electron_mass_mₑ": 0.51, "electron_masses_by_direction_mₑ": {"along a": 0.29, "along b": 0.79, "along c": 0.83}, "electron_density_of_states_mass_mₑ": 0.58, "effective_density_of_conduction_states_at_300_K_per_cm3": 1.1e+19, "conduction_bottom_at": "zone-boundary point k = (0, 1, 0)", "distance_to_the_next_conduction_band_eV": 0.39, "hole_mass_mₑ": 0.47, "hole_masses_by_direction_mₑ": {"along a": 0.27, "along c": 0.69, "along b": 0.84}, "hole_density_of_states_mass_mₑ": 0.53, "effective_density_of_valence_states_at_300_K_per_cm3": 9.7e+18, "valence_top_at": "Γ", "distance_to_the_next_valence_band_eV": 0.01}, "structure": {"cell": {"a": 4.41, "b": 14.79, "c": 11.355}, "sites": [["Ba", "4c", 0, 0.2507, 0.25], ["Y", "4a", 0, 0, 0], ["Cu", "4c", 0, 0.5334, 0.25], ["Te", "4c", 0, 0.9306, 0.25], ["Te", "8f", 0, 0.3625, 0.5613]], "relaxed_in": "r²SCAN+rVV10", "starting_structure": "a measured one from the Crystallography Open Database"}, "ground_state": {"method": "r²SCAN+rVV10", "program": "dft", "energy_above_hull_meV_per_atom": 0, "magnetic_order": "none"}, "run_times": {"this_property": ["r²SCAN+rVV10 single point with band energies, 6 runs (12 atoms, 80 k-points): from 9 s (bands at 21 k-points) to 24 s (bands at 320 k-points) on 16 vCPUs (AMD EPYC), summing to 95 s.", "BoltzTraP2, band interpolation and Boltzmann transport (12 atoms, 6 bands, 294 irreducible k-points): 17 s on 4 vCPUs (AMD EPYC).", "Together these used 26 vCPU-minutes."]}}